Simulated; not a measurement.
{"material": "amorphous Al₆₀Si₃₂B₈ oxynitride with 50% N", "family": "silicate glasses and oxynitrides", "design": {"base": "Al", "second": "B", "second_percent": 8, "third": "Si", "third_percent": 32, "fourth": null, "fourth_percent": 0, "nitrogen": 50}, "nominal_atomic_percent": {"Al": 25.77, "B": 3.44, "N": 28.52, "O": 28.52, "Si": 13.75}, "method": "One cell of this glass, which learned potentials quenched from the melt and DFT then relaxed. One cell's values scatter about the glass's. Springs kept the hot anions from pairing. So fast a quench leaves more disorder than a real glass has, and the composition may really crystallise or unmix. VASP then calculated the cells in r²SCAN+rVV10 at one k-point, without spin. A learned potential proposes how the ions follow a strain or a field, and directions in which it slides are pinned. That can leave one cell's modulus a fifth too high. The moduli are Voigt's averages, an upper bound. Neighbours are counted within 1.32 times the cation's usual distance to its three nearest anions, and their means are over the cations. The mean bond length averages each kind of bond's median. The formation energy is from the elements' crystals and molecules, with no correction. The electrons' responses are plain r²SCAN's. The spectrum is of independent electrons on a finer mesh, with the empty bands raised by HSE06's shift. Tauc's line is fitted where α is 30,000 to 200,000 per cm, and no gap is given where it ends well below the cells' lowest transitions. The index is at 633 nm, from ε∞ in a finite field, with that spectrum's dispersion.", "check_against_measurements": {"summary": "Against measurements on dense films and bulk glasses of oxides and oxynitrides, this method's mean error, and its root-mean-square error in a change, were: density 1% low and 5% (45 cases); Young's modulus 18% low and 21% (29 cases); index 1% high and 3% (34 cases); dielectric constant κ 3% low and 37% (76 cases); Tauc gap 13% low and 23% (31 cases, and 1 with no value). Over amorphous materials of all sorts, they were 1% high and 2% for 50 bond lengths, and 1% high and 13% for 53 coordination numbers. No formation energy or thermal conductivity was compared.", "properties": {"density": {"bar": "met", "least_change_taken_as_resolved": "12%"}, "Young's modulus": {"bar": "missed, with an error in a change of 21% (23% among films), against a bar of 11% and 64% for predicting no change", "least_change_taken_as_resolved": "26%"}, "refractive index": {"bar": "missed, with an error in a change of 4.1% among films, against a bar of 3.5% and 19% for predicting no change", "least_change_taken_as_resolved": "7%"}, "dielectric constant κ": {"bar": "missed, with an error in a change of 37% (45% among films), against a bar of 15% and 90% for predicting no change", "least_change_taken_as_resolved": "57%"}, "Tauc gap": {"bar": "missed, with an error in a change of 23%, against a bar of 9% and 39% for predicting no change", "least_change_taken_as_resolved": "26%"}, "mean bond length": {"bar": "missed, with an error in a change of 2.7% among films, against a bar of 2% and 22% for predicting no change", "least_change_taken_as_resolved": "4%"}, "mean coordination number": {"bar": "missed, with an error in a change of 13% (15% among films), against a bar of 10% and 69% for predicting no change", "least_change_taken_as_resolved": "17%"}}}, "caution": "Some of these results are doubtful; see the notes after them.", "atoms_in_the_cell": {"Al": 26, "B": 3, "N": 29, "O": 28, "Si": 14}, "density_g_per_cm3": 2.883, "youngs_modulus_gpa": 169.882, "mean_coordination": 4.07, "mean_bond_length_angstrom": 1.781, "formation_energy_ev_per_atom": -2.05, "static_dielectric_constant": 7.649, "refractive_index": 1.823, "tauc_gap_ev": 4.774, "bulk_modulus_gpa": 116.516, "shear_modulus_gpa": 67.574, "electronic_dielectric_constant": 3.246, "hse06_gap_between_levels_at_gamma_ev": 3.989, "failures": [], "structure_from_the_learned_potential": {"cubic_cell_side_angstrom": 10.459, "positions_angstrom": {"Al": [[8.137, 0.785, 1.355], [5.169, 9.974, 7.667], [7.488, 6.892, 2.501], [8.925, 2.225, 9.215], [9.877, 9.692, 10.403], [3.195, 3.293, 2.894], [1.641, 0.646, 3.785], [3.892, 5.222, 5.746], [4.847, 0.895, 1.906], [6.491, 5.577, 4.549], [1.886, 3.064, 7.286], [0.425, 4.368, 9.676], [4.211, 7.712, 6.217], [9.666, 6.524, 0.377], [2.793, 7.736, 8.775], [9.831, 1.932, 5.633], [3.412, 4.927, 8.41], [9.287, 5.245, 5.401], [3.592, 1.838, 9.416], [0.291, 9.084, 2.315], [1.787, 5.386, 1.896], [9.81, 7.969, 7.583], [7.425, 1.716, 6.752], [1.347, 6.79, 4.544], [7.093, 9.338, 5.924], [4.213, 4.716, 0.352]], "B": [[5.372, 3.623, 3.501], [8.195, 7.641, 5.099], [0.992, 1.626, 9.522]], "N": [[2.65, 8.675, 10.366], [3.629, 3.649, 6.783], [1.997, 1.781, 8.553], [8.165, 6.424, 4.294], [8.154, 4.983, 6.849], [8.384, 0.66, 9.956], [3.703, 6.25, 9.847], [0.29, 6.238, 6.032], [6.671, 3.857, 3.956], [3.06, 6.329, 7.151], [8.23, 5.73, 1.265], [9.482, 3.569, 4.404], [3.654, 0.892, 0.518], [4.266, 4.592, 3.866], [10.434, 0.538, 4.595], [5.228, 9.329, 5.789], [3.152, 6.628, 2.008], [7.865, 7.67, 6.557], [8.354, 8.991, 4.602], [1.763, 2.46, 3.46], [3.285, 6.944, 4.719], [1.796, 10.057, 2.241], [1.2, 5.172, 3.609], [7.82, 3.706, 9.643], [7.075, 10.456, 7.411], [0.052, 2.628, 9.927], [5.567, 6.152, 6.079], [9.054, 8.777, 9.017], [1.497, 4.631, 8.247]], "O": [[1.019, 7.384, 8.317], [7.489, 8.296, 1.469], [0.858, 3.041, 5.864], [7.924, 1.676, 5.051], [4.98, 8.247, 1.088], [9.527, 5.658, 9.189], [6.253, 2.916, 7.106], [0.95, 0.28, 10.18], [0.619, 5.432, 0.621], [2.901, 4.076, 1.359], [10.424, 9.09, 6.451], [4.097, 3.585, 9.459], [8.021, 2.22, 2.321], [4.555, 1.185, 7.989], [10.361, 8.048, 0.903], [4.761, 10.373, 3.3], [0.367, 8.268, 3.929], [6.883, 6.082, 8.671], [9.471, 10.185, 1.693], [5.808, 4.527, 1.016], [9.06, 2.049, 7.36], [4.874, 1.521, 5.414], [6.407, 0.163, 1.329], [2.773, 0.014, 5.01], [4.853, 2.559, 2.715], [5.776, 6.628, 3.214], [4.005, 8.645, 7.844], [6.351, 9.279, 9.553]], "Si": [[2.361, 10.198, 0.67], [7.326, 4.548, 0.566], [9.993, 9.439, 4.958], [4.357, 0.033, 4.83], [4.111, 6.351, 3.35], [8.026, 2.822, 3.823], [7.794, 9.899, 8.898], [6.293, 9.054, 0.738], [0.775, 3.611, 4.175], [1.35, 6.073, 7.327], [4.778, 2.392, 6.786], [6.973, 6.276, 7.029], [3.605, 7.493, 0.63], [8.138, 4.979, 8.549]]}}, "structure_relaxed_by_dft": {"cubic_cell_side_angstrom": 10.45, "positions_angstrom": {"Al": [[8.13, 0.786, 1.356], [5.184, 9.95, 7.7], [7.488, 6.897, 2.491], [8.918, 2.225, 9.213], [9.862, 9.683, 10.402], [3.197, 3.3, 2.885], [1.652, 0.635, 3.786], [3.885, 5.221, 5.742], [4.839, 0.891, 1.909], [6.475, 5.575, 4.539], [1.888, 3.054, 7.281], [0.423, 4.366, 9.668], [4.209, 7.708, 6.218], [9.655, 6.523, 0.367], [2.79, 7.717, 8.759], [9.827, 1.941, 5.631], [3.412, 4.922, 8.406], [9.271, 5.233, 5.4], [3.592, 1.825, 9.406], [0.288, 9.073, 2.314], [1.786, 5.391, 1.884], [9.8, 7.97, 7.585], [7.426, 1.718, 6.736], [1.347, 6.787, 4.538], [7.093, 9.33, 5.918], [4.221, 4.706, 0.345]], "B": [[5.375, 3.621, 3.491], [8.189, 7.631, 5.09], [0.988, 1.622, 9.515]], "N": [[2.63, 8.657, 10.347], [3.63, 3.647, 6.776], [1.994, 1.763, 8.541], [8.156, 6.419, 4.287], [8.144, 4.985, 6.855], [8.384, 0.649, 9.946], [3.709, 6.238, 9.837], [0.283, 6.233, 6.022], [6.674, 3.861, 3.945], [3.054, 6.325, 7.156], [8.235, 5.715, 1.278], [9.479, 3.569, 4.394], [3.646, 0.883, 0.518], [4.276, 4.598, 3.859], [10.431, 0.551, 4.594], [5.233, 9.31, 5.796], [3.137, 6.644, 2.01], [7.852, 7.669, 6.553], [8.342, 8.986, 4.588], [1.773, 2.449, 3.453], [3.282, 6.938, 4.725], [1.801, 10.037, 2.247], [1.219, 5.163, 3.603], [7.796, 3.688, 9.647], [7.083, 0.003, 7.398], [0.051, 2.626, 9.928], [5.56, 6.145, 6.075], [9.03, 8.745, 9.028], [1.496, 4.619, 8.238]], "O": [[1.007, 7.377, 8.302], [7.472, 8.284, 1.432], [0.863, 3.053, 5.854], [7.925, 1.678, 5.036], [4.956, 8.266, 1.082], [9.511, 5.638, 9.179], [6.258, 2.915, 7.1], [0.941, 0.274, 10.177], [0.623, 5.438, 0.61], [2.904, 4.088, 1.356], [10.386, 9.104, 6.456], [4.091, 3.573, 9.449], [8.015, 2.244, 2.297], [4.562, 1.178, 7.989], [10.345, 8.041, 0.909], [4.778, 10.364, 3.307], [0.374, 8.27, 3.937], [6.865, 6.081, 8.677], [9.457, 10.177, 1.703], [5.808, 4.507, 1.028], [9.061, 2.053, 7.356], [4.88, 1.513, 5.417], [6.399, 0.175, 1.315], [2.778, 10.449, 5.017], [4.848, 2.552, 2.708], [5.77, 6.638, 3.207], [4.01, 8.626, 7.84], [6.319, 9.297, 9.517]], "Si": [[2.356, 10.178, 0.669], [7.336, 4.516, 0.6], [9.973, 9.447, 4.953], [4.367, 0.021, 4.842], [4.102, 6.363, 3.344], [8.024, 2.83, 3.812], [7.793, 9.888, 8.88], [6.272, 9.059, 0.721], [0.787, 3.604, 4.161], [1.343, 6.06, 7.319], [4.781, 2.388, 6.787], [6.96, 6.278, 7.032], [3.594, 7.486, 0.619], [8.113, 4.961, 8.551]]}}, "notes_on_the_results": {"known_limit": "Over the 6 cells of amorphous Al₆₀Si₃₂B₈ oxynitride with 50% N, 2 of the 20 B atoms have only two neighbours. The learned potential's fast quench often leaves such atoms, so boron's coordination here, and the properties that depend on it, needn't be a real glass's."}, "run_times": ["melt and quench on the learned potential PET-MAD-S 1.6 (with VASP's single points, to correct its pressure), 6 runs (98 to 100 atoms): 6,327 to 6,947 s each on 4 vCPUs (AMD EPYC).", "r²SCAN+rVV10 relaxation in VASP, 6 runs (98 to 100 atoms): 274 to 588 s each on 16 vCPUs (AMD EPYC).", "r²SCAN response to a field in VASP, 4 runs (98 to 100 atoms): 749 to 913 s each on 16 vCPUs (AMD EPYC).", "r²SCAN+rVV10 force constants in VASP, 4 runs (98 to 100 atoms): 453 to 572 s each on 16 vCPUs (AMD EPYC).", "r²SCAN+rVV10 elastic constants in VASP, 6 runs (98 to 100 atoms): 512 to 801 s each on 16 vCPUs (AMD EPYC, Intel Xeon).", "HSE06 levels in VASP, 4 runs (98 to 100 atoms): 100 to 166 s each on 16 vCPUs (AMD EPYC).", "r²SCAN optical spectrum in VASP, 4 runs (98 to 100 atoms): 390 to 600 s each on 16 vCPUs (AMD EPYC)."]}